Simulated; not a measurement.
{"formula": "Bi2Se2S", "space_group": "R-3m", "property": "Seebeck coefficient against doping and temperature", "of": {"carriers": "holes"}, "method": {"name": "Boltzmann equation at a constant relaxation time, on r²SCAN's bands with spin–orbit coupling and without rVV10", "program": "The DFT code and BoltzTraP2 26.3.1", "known_error": "In our tests on six undoped semimetals at 300 K, it had the wrong sign in four, and missed the measured coefficients by 9 to 177 μV/K. In later tests with the DFT code on ScAs and WSi₂, whose bands overlap by over 1 eV, it had the right signs, and missed their small coefficients by up to 7 μV/K. In our tests on 18 doped crystals with gaps under 1 eV in r²SCAN, it missed 76 measured coefficients by 24 μV/K in the median, and nine in ten by under 100. Our checks add no k-points between the lines that a note describes, so a value can occasionally be off by several times what they show, above all where many bands cross near an edge, as in a supercell. The valence and conduction bands come so close near the Fermi level that the interpolation may not follow them, which our checks wouldn't show. That can put the mean conductivities about 10% off, the first set's mean coefficients about 10% or 10 μV/K, whichever is more, and the other values perhaps further."}, "notes": ["The undoped values hang on the gap, and the coefficient above all on the assumption that electrons and holes have the same relaxation time.", "Each mass is that of one parabolic band with as many holes and the same conductivity or Seebeck coefficient. Those are of the holes alone, and count the undoped crystal's own among them.", "The values without an axis are for grains of all orientations side by side.", "While one sign of carrier conducts, the coefficient depends on how the relaxation time changes with energy, and not on its length. The second set of values has scattering in proportion to the density of states, which in doped crystals missed measurements by more, nearly always falling short, and sometimes had the wrong sign.", "Doping only moves the Fermi level in the static crystal's bands, which is crude at 10²¹ per cm³. Phonon drag and polarons are left out, and whether the crystal can be so doped or so heated isn't calculated.", "The remaining notes are on the crystal's structure and ground state.", "Without spin–orbit coupling, the gap in r²SCAN+rVV10 of a compound of Pb, Bi or Po can be far wider than the real one, as it is in PbTe and Bi₂Te₃.", "With spin–orbit coupling a gap in r²SCAN+rVV10 is usually too narrow, so it needn't be nearer the real one than the gap without."], "caution": "Some of these results are doubtful; see the notes after them.", "values": {"net_doping_per_cm3": [1e+18, 1e+19, 1e+20, 1e+21], "seebeck_coefficient_microvolt_per_K": {"300 K": [121, 150, 123, 46], "600 K": [-10, 198, 213, 95], "900 K": [-14, 60, 254, 139]}, "seebeck_coefficient_with_scattering_by_density_of_states_microvolt_per_K": {"300 K": [-29, -18, -2, 20], "600 K": [-47, -48, -14, 19], "900 K": [-48, -52, -44, 11]}, "seebeck_coefficient_by_axis_microvolt_per_K": {"a": {"300 K": [null, 154, 121, 43], "600 K": [-32, 185, 208, 90], "900 K": [-44, 27, 243, 133]}, "c": {"300 K": [null, 132, 133, 54], "600 K": [111, 252, 231, 109], "900 K": [181, 239, 292, 155]}}, "conductivity_over_relaxation_time_1e18_per_ohm_m_s": {"300 K": [0.19, 0.88, 6.2, 46], "600 K": [0.75, 0.94, 5.6, 42], "900 K": [2.1, 2.1, 5.1, 37]}, "conductivity_over_relaxation_time_by_axis_1e18_per_ohm_m_s": {"a": {"300 K": [0.22, 1.0, 7.6, 52], "600 K": [0.96, 1.1, 6.7, 47], "900 K": [2.8, 2.6, 5.9, 42]}, "c": {"300 K": [0.13, 0.6, 3.4, 33], "600 K": [0.35, 0.55, 3.5, 31], "900 K": [0.84, 0.96, 3.4, 29]}}, "undoped_seebeck_coefficient_microvolt_per_K": {"300 K": -53, "600 K": -40, "900 K": -22}, "undoped_seebeck_coefficient_with_scattering_by_density_of_states_microvolt_per_K": {"300 K": -37, "600 K": -46, "900 K": -48}, "undoped_seebeck_coefficient_by_axis_microvolt_per_K": {"a": {"300 K": null, "600 K": -61, "900 K": -51}, "c": {"300 K": null, "600 K": 81, "900 K": 174}}, "undoped_conductivity_over_relaxation_time_1e18_per_ohm_m_s": {"300 K": 0.17, "600 K": 0.78, "900 K": 2.1}, "undoped_conductivity_over_relaxation_time_by_axis_1e18_per_ohm_m_s": {"a": {"300 K": null, "600 K": 0.99, "900 K": 2.8}, "c": {"300 K": null, "600 K": 0.34, "900 K": 0.83}}, "undoped_carriers_of_each_sign_per_cm3": {"300 K": 3.9e+17, "600 K": 3.4e+18, "900 K": 1.3e+19}, "fermi_level_below_the_valence_band_top_eV": {"300 K": [0.02, 0.1, 0.22, 0.38], "600 K": [-0.03, 0.03, 0.17, 0.36], "900 K": [-0.07, -0.04, 0.1, 0.33]}, "conductivity_mass_in_electron_masses": {"300 K": [0.21, 0.32, 0.45, 0.62], "600 K": [0.39, 0.42, 0.5, 0.68], "900 K": [0.55, 0.55, 0.59, 0.76]}, "seebeck_mass_in_electron_masses": {"300 K": [0.14, 0.29, 1.0, 1.5], "600 K": [0.59, 0.68, 1.2, 1.7], "900 K": [1.2, 1.2, 1.4, 1.8]}, "highest_power_factor_over_relaxation_time_1e10_W_per_m_K2_s": {"300 K": 17, "600 K": 41, "900 K": 71}, "doping_at_that_power_factor_per_cm3": {"300 K": 3e+20, "600 K": 5e+20, "900 K": 1e+21}, "seebeck_coefficient_at_that_power_factor_microvolt_per_K": {"300 K": 95, "600 K": 132, "900 K": 139}, "with_a_coefficient_of_at_least_100_microvolt_per_K": {"highest_power_factor_over_relaxation_time_1e10_W_per_m_K2_s": {"300 K": 17}, "doping_at_that_power_factor_per_cm3": {"300 K": 3e+20}, "seebeck_coefficient_at_that_power_factor_microvolt_per_K": {"300 K": 101}}, "gap_of_these_bands_eV": 0.01}, "structure": {"cell": {"a": 4.096, "c": 28.965}, "sites": [["Bi", "6c", 0, 0, 0.3962], ["Se", "6c", 0, 0, 0.216], ["S", "3a", 0, 0, 0]], "relaxed_in": "r²SCAN+rVV10", "starting_structure": "a calculated one from the Alexandria database"}, "ground_state": {"method": "r²SCAN+rVV10", "program": "dft", "energy_above_hull_meV_per_atom": 0, "magnetic_order": "none"}, "notes_on_the_results": {"notes": ["The undoped crystal's own electrons and holes change the coefficient by 10 μV/K or more up to 10¹⁸ per cm³ at 300 K, up to 10¹⁹ at 600 K and up to 10²⁰ at 900 K, and the second set's often at heavier doping and lower temperature too. Those values, of which some even have their sign reversed, hang on the gap, and on giving electrons and holes the same relaxation time. r²SCAN usually makes a gap too narrow. HSE06 gives these bands a gap of 0.13 eV.", "The bands have next to no gap or overlap, against a gap of 0.62 eV without spin–orbit coupling. A narrow gap or an overlap can change much with the method, and these results with it.", "Within 0.3 eV of their top, the valence bands have maxima at Γ (one valley).", "The sums count the calculated bands' states within 1.2 eV of the band edges, with BoltzTraP2's limit on the Fermi function's argument (fd._FD_XMAX) set to 60. For the second set, our script finds the mean squared velocity at each energy in bins of 0.005 meV, on up to eight randomly shifted k-meshes.", "BoltzTraP2 interpolated the bands from 862 k-points that symmetry leaves distinct, and misses further points near the edges by about 1 meV. The crystal's lattice planes lie up to 9.7 Å apart, so each k-point near a band edge was put on a line of 16 across the zone, at right angles to those planes. As a check, the sums were repeated with lines of half as many, and with a Fourier series that is smoother from one line to the next, and on a coarser mesh of the interpolated bands, each time with other random shifts. That changes the given tables of Seebeck coefficients and conductivities by 5% or less, with a coefficient's size taken as at least 86 μV/K and at most 500. Any that it changes by over 5%, or doesn't give, is null, as is an axis's coefficient wherever its conductivity is. So is any mass or power factor that rests on one, or itself changes by over 10%, or whose best doping isn't settled.", "The highest power factor is sought among the dopings of 10¹⁷ to 10²¹ per cm³ that give the coefficient the carriers' own sign, and leave the Fermi level within 0.5 eV of the gap. At 900 K it is still rising at one of those limits. At 300 K its coefficient is under 100 μV/K in size, so the carriers' own conduction of heat would leave a poor thermoelectric.", "The remaining notes are on the crystal's structure and ground state.", "Learned potentials relaxed some other structures of this formula and put them higher, and DFT didn't calculate them, so one may still be lower."]}, "run_times": {"this_property": ["r²SCAN single point, 2 runs (5 atoms): 6 s (100 k-points) and 10 s (338 k-points) on 4 vCPUs (AMD EPYC).", "r²SCAN single point with band energies, 2 runs (5 atoms, 200 k-points): 4 s (bands at 7 k-points) and 7 s (bands at 104 k-points) on 4 vCPUs (AMD EPYC).", "r²SCAN+SOC single point with band energies, 2 runs (5 atoms, 144 k-points): 10 s (bands at 86 k-points) and 12 s (bands at 42 k-points) on 16 vCPUs (AMD EPYC).", "r²SCAN+SOC single point with band energies, 5 runs (5 atoms, 144 k-points): from 14 s (bands at 3 k-points) to 4.0 min (bands at 248 k-points) on 4 vCPUs, summing to 9.3 min.", "BoltzTraP2, band interpolation and Boltzmann transport, 4 runs (5 atoms, 3 bands): from 29 s to 53 s (both of those: 862 irreducible k-points) on 4 vCPUs (AMD EPYC), summing to 2.9 min.", "BoltzTraP2, band interpolation and search for valleys (5 atoms, 3 bands, 124 irreducible k-points): 8 s on 4 vCPUs (AMD EPYC).", "Together these used 57 vCPU-minutes."]}}